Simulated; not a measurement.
{"formula": "Ir2S3", "space_group": "Pbcn", "property": "spin–orbit splittings at the band edges", "method": {"name": "r²SCAN with spin–orbit coupling", "program": "dft", "known_error": "In our tests on 11 semiconductors with no atom heavier than tellurium, r²SCAN's split-off energies were typically 5% under the measured ones (in Carrier and Wei, arXiv:cond-mat/0403409), while its gaps are usually too narrow, and its spin splittings have had only one test against measurement (Sakano et al., arXiv:1205.3005)."}, "notes": ["The bands, and so the gap, were made self-consistent with spin–orbit coupling, with no atom moved.", "The crystal has an inversion, which with time reversal keeps every level twofold, so no band's spins are split.", "Coordinates of k are in the reciprocal axes of the conventional cell."], "values": {"r²SCAN_gap_without_the_coupling_eV": 1.08, "r²SCAN_gap_with_the_coupling_eV": 1.04, "valence_top_at": "Γ", "conduction_bottom_at": "near k = (0.5, 0.5, 0.35)", "valence_spin_splitting_meV": 0, "valence_spin_splitting_coefficient_α_eV_Å": 0, "conduction_spin_splitting_meV": 0, "conduction_spin_splitting_coefficient_α_eV_Å": 0}, "structure": {"cell": {"a": 8.502, "b": 6.027, "c": 6.167}, "sites": [["Ir", "8d", 0.1078, 0.2493, 0.0297], ["S", "4c", 0, 0.5452, 0.25], ["S", "8d", 0.1502, 0.1093, 0.391]], "relaxed_in": "r²SCAN", "starting_structure": "a calculated one from the Materials Project"}, "ground_state": {"method": "r²SCAN", "program": "dft", "energy_above_hull_meV_per_atom": 0, "magnetic_order": "none"}, "notes_on_the_results": {"notes": ["Without the coupling, neither edge is a threefold level that lies clear of the other bands, so no split-off energy is given.", "The remaining notes are on the crystal's structure and ground state.", "At its size, the gap in r²SCAN is typically 20 to 40% too narrow, by our tests, and can be under half the real one."]}, "run_times": {"this_property": ["r²SCAN+SOC single point with band energies (20 atoms, 36 k-points, with a search for the band edges over many further k-points): 22 s on 16 vCPUs (AMD EPYC)."]}}